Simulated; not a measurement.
{"material": "amorphous Si₁₈Ge₁₃Se₄₇Te₂₂", "nominal_atomic_percent": {"Ge": 13.0, "Se": 47.0, "Si": 18.0, "Te": 22.0}, "how_its_cells_were_made": "A learned potential (a NEP) cooled 6 melts of about 100 atoms (starting temperature 1200 K) at 0.7 K/ps, under 0.3 GPa, and another, PET-MAD, annealed them. VASP, in r²SCAN+rVV10 without spin, then relaxed each glass's atoms and volume at 0 K. The melts were cooled under a load, which was chosen to bring six trial glasses near their measured densities. So fast a quench leaves more disorder than a real glass has, and the composition may really crystallise or unmix.", "cell": "Number 1 of 6. One cell's values scatter about the glass's.", "atoms_in_the_cell": {"Ge": 13, "Se": 47, "Si": 18, "Te": 22}, "structure": {"method": "A learned potential's quench, last relaxed in r²SCAN+rVV10 by our DFT code.", "cubic_cell_side_angstrom": 14.669, "positions_angstrom": {"Ge": [[4.8, 7.83, 4.53], [2.65, 7.6, 12.97], [11.56, 6.85, 2.73], [13.94, 5.37, 6.88], [14.18, 4.64, 3.1], [7.73, 7.46, 5.7], [4.67, 11.3, 9.09], [0.23, 7.85, 9.42], [13.73, 14.51, 8.82], [13.38, 1.78, 5.46], [12.53, 2.21, 8.79], [3.02, 13.37, 1.26], [5.75, 13.72, 3.64]], "Se": [[1.91, 2.8, 12.21], [8.44, 1.78, 5.62], [6.93, 7.47, 3.49], [3.85, 1.81, 8.92], [4.23, 5.83, 12.85], [8.49, 10.56, 0.8], [7.56, 2.46, 14.62], [9.19, 5.6, 6.21], [5.06, 5.28, 9.64], [1.39, 12.09, 14.6], [2.95, 14.15, 11.96], [7.76, 3.2, 9.09], [6.94, 8.91, 12.3], [11.34, 5.0, 13.94], [8.34, 7.22, 9.31], [8.48, 6.8, 0.42], [11.17, 1.32, 14.38], [11.88, 13.04, 7.97], [8.6, 14.39, 9.15], [5.8, 12.49, 10.85], [8.79, 13.62, 13.41], [11.89, 14.17, 11.24], [1.39, 6.54, 11.14], [5.62, 7.48, 6.79], [11.65, 2.88, 6.64], [10.58, 8.2, 12.17], [14.61, 0.06, 6.5], [5.44, 1.9, 3.03], [2.86, 1.03, 0.72], [8.36, 4.2, 2.94], [3.27, 9.75, 12.22], [14.25, 0.59, 13.71], [5.37, 8.93, 0.87], [5.33, 14.61, 6.17], [6.39, 11.1, 3.84], [8.75, 0.26, 2.4], [11.81, 8.48, 0.89], [11.94, 3.93, 2.9], [8.0, 5.26, 12.15], [0.97, 4.09, 1.31], [12.64, 6.89, 9.17], [9.46, 11.26, 10.42], [5.78, 3.97, 5.94], [11.24, 3.59, 10.37], [14.0, 6.96, 3.4], [12.22, 12.25, 14.41], [5.61, 2.18, 11.89]], "Si": [[9.01, 0.72, 0.18], [14.17, 13.35, 0.32], [10.48, 13.2, 9.72], [2.42, 5.84, 1.59], [7.96, 3.96, 5.19], [7.65, 12.36, 9.52], [13.0, 5.0, 10.45], [3.56, 1.55, 11.19], [7.43, 8.76, 14.53], [5.58, 3.07, 9.79], [7.54, 2.2, 2.22], [7.34, 5.28, 9.97], [10.6, 7.14, 14.2], [11.05, 13.95, 13.34], [1.81, 0.86, 13.4], [6.36, 10.88, 1.59], [6.16, 1.8, 5.29], [8.51, 7.41, 11.6]], "Te": [[1.09, 9.4, 5.5], [3.15, 5.8, 4.01], [14.64, 10.73, 3.21], [4.65, 5.28, 0.65], [3.7, 10.25, 4.43], [1.0, 12.03, 10.08], [0.68, 3.51, 5.17], [9.29, 9.47, 6.38], [6.69, 11.22, 7.47], [3.87, 8.95, 9.86], [0.12, 3.78, 9.02], [3.05, 13.53, 3.83], [1.44, 7.94, 0.56], [2.71, 12.66, 8.04], [1.55, 6.97, 7.31], [11.61, 8.4, 5.16], [5.45, 12.93, 0.39], [13.84, 10.23, 9.24], [13.62, 5.65, 12.83], [12.37, 1.34, 3.09], [14.17, 13.62, 2.87], [12.03, 10.94, 4.1]]}}, "density": {"method": "The volume that VASP's r²SCAN+rVV10 gave after the learned potential's quench.", "known_error": "It was about 4% under the measured density in 32 chalcogenide glasses and films.", "g_per_cm3": 4.19}, "thermal_conductivity": {"method": "Calculated by the harmonic theory of Allen and Feldman, in r²SCAN+rVV10 without spin, by our plane-wave PAW DFT code. That relaxed the cell's atoms again at its volume, to 0.003 eV/Å, and found its force constants by perturbation theory, at 300 eV and Γ. They were interpolated to 4×4×4 wavevectors, with the long-ranged forces of the Born charges. A mode's diffusivity sums its couplings to the others by the heat flux, and we gave that sum's delta function a Gaussian's standard deviation of 0.41 meV, which is four spacings of the lower half of the modes. The modes have Bose–Einstein statistics, and the structure is frozen at every temperature. Anharmonicity, the long free paths of sound waves, any electrons' heat and a film's interfaces are left out.", "known_error": "It usually reads low, and it failed its check on changes. For about 35 chalcogenide glasses and films at room temperature, it gave a median of about 0.75 of the measured value, and 0.6 to 1.15 for eight in ten. Most bulk selenides read about 0.7, as did Ge₂Sb₂Te₅, the best-measured film, while one laboratory's films and two Te-rich glasses mostly read high. It followed the changes among bulk Ge–Ga–Se glasses, but among like tellurides it did worse than assuming none. Other temperatures are unchecked, and many such glasses soften or crystallise below 600 K.", "at_300_k_w_per_m_k": 0.138, "along_x_y_and_z_at_300_k_w_per_m_k": [0.139, 0.142, 0.135], "by_temperature_w_per_m_k": {"100 K": 0.125, "150 K": 0.132, "200 K": 0.135, "250 K": 0.137, "300 K": 0.138, "400 K": 0.14, "500 K": 0.141, "600 K": 0.141}}, "dielectric_response": {"method": "Perturbation theory in r²SCAN+rVV10 by our DFT code, on one shifted k-point, with the ions' part from the harmonic modes at Γ. One soft mode can dominate that part in a cell.", "known_error": "These weren't checked against measurements, and defect levels in a quenched cell's gap can inflate them. In 99 chalcogenide cells the electronic constant was a median 6% above that of a method in VASP, and the static one 9%. In this cell, the program warned that the k-points may be too few for this response.", "electronic_dielectric_constant": 7.8, "static_dielectric_constant": 12.2, "mean_born_charges_e": {"Ge": 2.12, "Se": -1.38, "Si": 2.35, "Te": -0.22}}, "run_times": ["r²SCAN+rVV10 relaxation, perturbation theory with a field and Allen–Feldman sums in our DFT code (100 atoms): 1,000 s on 16 vCPUs (AMD EPYC)."]}